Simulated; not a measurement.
{"formula": "BAs", "space_group": "F-43m", "property": "a dopant's or impurity's charge states, levels and formation energy", "of": {"defect": "interstitial Mg"}, "series": ["Guests between the atoms in BAs (F-43m)", "Mg between the atoms in different crystals"], "results": {"r²SCAN": {"method": {"name": "r²SCAN supercell at one k-point, searched from several starting structures in PBEsol, corrected for its size, and set against HSE06's band edges, with the energies of the states that are stable or nearly so from a larger supercell of 128 atoms at four k-points", "program": "VASP 6.6.1 for the supercells and the alignment of the band edges, and our DFT code for the host's permittivities, gap in HSE06 and competing phases, with our own scripts for the search, the relaxations and the size correction", "known_error": "As it's run here, against 10 measured levels of interstitials (all in Si or Ge), this method was 0.08 eV off on average, or 7% of the gap (18% at worst), where guessing mid-gap is 27% off. Any that it didn't find in the gap (2) count as at its edge. That passed our mark. The tests of the method as it's run here weren't blind: the calculation, and our rules for which values count, were refined after results on those cases had been seen, though nothing was fitted to them. Formation energies were checked only for 8 interstitial 3d metals in Si, and were 0.43 eV (16%) from measured ones on average, and mostly too low.", "formation_energies": "They are VASP's, all lowered by 0.01 eV, which is our DFT code's difference from it on single points at a charge of +2, each with its own elements. That is because VASP's PAW files here are lighter."}, "values": {"host_band_gap_in_HSE06_eV": 1.83, "stable_charges": [2, 1, 0], "further_charges_may_be_stable": true, "transition_levels": [{"charges": "+2/+1", "above_valence_band_eV": 1.59, "below_conduction_band_eV": 0.24}, {"charges": "+1/0", "above_valence_band_eV": null, "below_conduction_band_eV": null}], "formation_energy_with_fermi_level_at_valence_band_top_eV": {"+2": 4.21, "+1": 5.81, "0": null}, "formation_energy_with_fermi_level_in_mid_gap_eV": 6.04, "growth_for_these_energies": {"favours_the_defect": "most", "chemical_potentials_from_elements_at_0_K_eV": {"Mg": -1.51}, "in_equilibrium_with": ["the phases into which the crystal would decompose, in its place", "elemental As", "solid MgAs₄ from the Materials Project"]}, "unpaired_electrons": {"+2": 0, "+1": 1}}, "bader_charges": {"method": "Bader's partition of r²SCAN's density in our DFT code, on VASP's structures and spins, in units of e. They are usually much smaller than formal charges.", "by_the_cell's_charge": {"+2": {"guest": 1.65, "nearest_neighbours": [{"element": "B", "count": 4, "mean_charge": -0.09, "in_the_perfect_crystal": 0.21}, {"element": "As", "count": 6, "mean_charge": -0.31, "in_the_perfect_crystal": -0.21}]}, "+1": {"guest": 1.65, "nearest_neighbours": [{"element": "B", "count": 4, "mean_charge": -0.12, "in_the_perfect_crystal": 0.21}, {"element": "As", "count": 6, "mean_charge": -0.33, "in_the_perfect_crystal": -0.21}]}}}, "second_code": {"method": "Our DFT code repeated the stable states in r²SCAN as single points on VASP's structures and spins, with its own PAW files and its own energies of the elements. It then searched each for a lower electronic state, with the spin free and the atoms held. The structures, the band edges, any change in a larger supercell and any hydrogen-like estimate are taken from the first calculation, so those aren't checked.", "levels_above_valence_band": {"(+2/+1)": {"VASP_eV": 1.59, "dft_eV": 1.61, "difference_as_percent_of_the_gap": 0.8}}, "formation_energy_from_the_elements_in_mid_gap": {"VASP_eV": 4.54, "dft_eV": 4.53, "difference_as_percent": -0.2}, "search_by_charge": {"+2": "It found no state more than 0.05 eV lower.", "+1": "It found no state more than 0.05 eV lower."}}}, "HSE06": {"method": {"name": "HSE06 supercell at one k-point, with the atoms relaxed from where r²SCAN left them after a search in PBEsol, and corrected for its size, with r²SCAN's changes of energy in a larger supercell of 128 atoms at four k-points", "program": "Our DFT code, after the semilocal runs in VASP 6.6.1, with our own scripts for the search, the relaxations and the size correction", "known_error": "As it's run here, against 9 measured levels of interstitials (all in Si or Ge), this method was 0.13 eV off on average, or 12% of the gap (28% at worst), where guessing mid-gap is 26% off. Any that it didn't find in the gap (2) count as at its edge. That missed our pass mark, since it lacked over a fifth of the levels. It gave no value for 1 more. The tests of the method as it's run here weren't blind: the calculation, and our rules for which values count, were refined after results on those cases had been seen, though nothing was fitted to them."}, "values": {"host_band_gap_eV": 1.83, "stable_charges": [2, 1, 0], "further_charges_may_be_stable": true, "transition_levels": [{"charges": "+2/+1", "above_valence_band_eV": 1.49, "below_conduction_band_eV": 0.33, "doubt": "One of its states may have a widely spread carrier, so it is less sure"}, {"charges": "+1/0", "above_valence_band_eV": 1.81, "below_conduction_band_eV": 0.01, "doubt": "One of its states may have a widely spread carrier, so it is less sure"}]}}, "DD-RSH-CAM": {"method": {"name": "DD-RSH-CAM supercell at one k-point, with the atoms relaxed from where r²SCAN left them after a search in PBEsol, and corrected for its size, with r²SCAN's changes of energy in a larger supercell of 128 atoms at four k-points", "program": "Our DFT code, after the semilocal runs in VASP 6.6.1, with our own scripts for the search, the relaxations and the size correction", "known_error": "As it's run here, against 9 measured levels of interstitials (all in Si or Ge), this method was 0.23 eV off on average, or 20% of the gap (54% at worst), and mostly too high, where guessing mid-gap is 26% off. Any that it didn't find in the gap (2) count as at its edge. That missed our pass mark, since it lacked over a fifth of the levels. It gave no value for 1 more. The tests of the method as it's run here weren't blind: the calculation, and our rules for which values count, were refined after results on those cases had been seen, though nothing was fitted to them."}, "values": {"stable_charges": null, "transition_levels": null}}}, "agreement": "The functionals r²SCAN and HSE06 agree that this defect can turn positive (a donor level), and that it is stable at a charge of +2, +1 and 0. A level counts here however deep it is, and needn't dope the crystal. Further charges may be stable in each. The defect has no settled list of charges in DD-RSH-CAM. The one level that can be compared is (+2/+1): r²SCAN and HSE06 put it 87% and 81% of the way up their gaps, and differ by 6% of the gap. Levels that aren't settled in r²SCAN and DD-RSH-CAM are left out of this comparison, and may differ more. These results aren't independent: the hybrids start from r²SCAN's structures and spins, or from each other's, and try no other charge, and r²SCAN takes HSE06's band edges.", "formation_energy_from_the_elements_in_mid_gap": {"about": "The guest comes from its element at 0 K, and any atom that it replaces returns to its own, so no compound limits their chemical potentials. The Fermi level is in the middle of HSE06's gap, and each method has its own lowest charge there. The elements have r²SCAN's structures and magnetic orders in each method, but for weak moments and moves worth under 0.05 eV, and any change that r²SCAN found in a larger supercell is added in each. Unless it's noted otherwise, the r²SCAN and rev-vdW-DF2 values are VASP's, shifted by our DFT code's difference from it on single points in r²SCAN. The HSE06 value comes from the same code and supercells as its levels, with no dispersion forces. The rev-vdW-DF2 value comes from single points in VASP on r²SCAN's structures and spins, at each charge within 0.5 eV of the lowest in r²SCAN. HSE06's and rev-vdW-DF2's formation energies haven't been checked against measurements.", "r²SCAN": {"program": "VASP, shifted towards our DFT code", "charge": 2, "energy_eV": 4.53}, "HSE06": {"program": "our DFT code", "charge": 2, "energy_eV": 4.6, "by_charge_with_fermi_level_at_valence_band_top_eV": {"+2": 2.77, "+1": 4.26, "0": 6.08}}, "rev-vdW-DF2": {"program": "VASP, shifted towards our DFT code", "charge": 2, "energy_eV": 4.61}, "agreement": {"on_the_sign": "they agree", "spread_eV": 0.08, "spread_as_percent_of_the_mean_size": 2}}, "explaining_quantities": {"about": "These are for the first supercell, and the charges that came out stable, except those whose energy is only an estimate. Each functional relaxes from the last one's structure, and stops once it's predicted to gain under 8 meV more (16 in r²SCAN, after its first step), so distances may be a few hundredths of an Å off its own minimum, or still the last one's. One k-point can split bonds that should be equal, by as much as 6% for a soft centre in a narrow gap, and so a splitting of that size doesn't show a real distortion. A guest's move off its site may be false too. Orbitals are Kohn–Sham ones at the supercell's one k-point, which misses the band edges, and count from that functional's own valence-band top with no correction for the cell's charge, so they aren't transition levels. The nearest atoms needn't all be bonded.", "host_band_edges_on_r²SCAN's_structure_with_the_mean_potentials_aligned": {"r²SCAN": {"valence_band_top_eV": 0.0, "conduction_band_bottom_eV": 1.37}, "HSE06": {"valence_band_top_eV": -0.3, "conduction_band_bottom_eV": 1.52}}, "host_static_permittivity_in_r²SCAN_principal_values": [9.4, 9.4, 9.4], "r²SCAN": {"moments_and_shares": "within VASP's atomic spheres", "by_charge": {"+2": {"no_atom_moved_in_this_functional": true, "nearest_atoms_Å": {"B": [2.16, 2.16, 2.17, 2.18], "As": [2.51, 2.51, 2.51, 2.51, 2.51, 2.51]}, "largest_move_of_a_host_atom_Å": 0.12, "the_cell's_moment_μB": 0, "highest_filled_orbital": {"eV": -0.47, "percent_on_the_guest": 0}, "lowest_empty_orbital": {"eV": 1.68, "percent_on_the_guest": 3}}, "+1": {"no_atom_moved_in_this_functional": true, "nearest_atoms_Å": {"B": [2.17, 2.17, 2.17, 2.17], "As": [2.5, 2.51, 2.51, 2.51, 2.51, 2.51]}, "largest_move_of_a_host_atom_Å": 0.12, "the_cell's_moment_μB": 1, "moment_on_the_guest_μB": 0.01, "highest_filled_orbital": {"eV": 1.58, "percent_on_the_guest": 3}, "lowest_empty_orbital": {"eV": 1.75, "percent_on_the_guest": 3}}}}, "HSE06": {"moments_and_shares": "Hirshfeld's and Voronoi's, in our DFT code", "by_charge": {"+2": {"no_atom_moved_in_this_functional": true, "nearest_atoms_Å": {"B": [2.16, 2.16, 2.17, 2.18], "As": [2.51, 2.51, 2.51, 2.51, 2.51, 2.51]}, "largest_move_of_a_host_atom_Å": 0.12, "the_cell's_moment_μB": 0, "highest_filled_orbital": {"eV": -0.54, "percent_on_the_guest": 0}, "lowest_empty_orbital": {"eV": 2.17, "percent_on_the_guest": 3}}, "+1": {"no_atom_moved_in_this_functional": true, "nearest_atoms_Å": {"B": [2.17, 2.17, 2.17, 2.17], "As": [2.5, 2.51, 2.51, 2.51, 2.51, 2.51]}, "largest_move_of_a_host_atom_Å": 0.12, "the_cell's_moment_μB": 1, "moment_on_the_guest_μB": 0.03, "highest_filled_orbital": {"eV": 1.8, "percent_on_the_guest": 3}, "lowest_empty_orbital": {"eV": 2.22, "percent_on_the_guest": 3}}, "0": {"no_atom_moved_in_this_functional": true, "nearest_atoms_Å": {"B": [2.16, 2.16, 2.17, 2.17], "As": [2.48, 2.51, 2.51, 2.52, 2.52, 2.52]}, "largest_move_of_a_host_atom_Å": 0.13, "the_cell's_moment_μB": 0, "highest_filled_orbital": {"eV": 1.85, "percent_on_the_guest": 3}, "lowest_empty_orbital": {"eV": 2.34, "percent_on_the_guest": 2}}}}, "DD-RSH-CAM": {"moments_and_shares": "Hirshfeld's and Voronoi's, in our DFT code", "by_charge": {"+2": {"is_settled": false, "no_atom_moved_in_this_functional": true, "nearest_atoms_Å": {"B": [2.16, 2.16, 2.17, 2.18], "As": [2.51, 2.51, 2.51, 2.51, 2.51, 2.51]}, "largest_move_of_a_host_atom_Å": 0.12, "the_cell's_moment_μB": 0, "highest_filled_orbital": {"eV": -0.52, "percent_on_the_guest": 0}, "lowest_empty_orbital": {"eV": 2.12, "percent_on_the_guest": 3}}, "+1": {"is_settled": false, "no_atom_moved_in_this_functional": true, "nearest_atoms_Å": {"B": [2.17, 2.17, 2.17, 2.17], "As": [2.5, 2.51, 2.51, 2.51, 2.51, 2.51]}, "largest_move_of_a_host_atom_Å": 0.12, "the_cell's_moment_μB": 1, "moment_on_the_guest_μB": 0.03, "highest_filled_orbital": {"eV": 1.62, "percent_on_the_guest": 3}, "lowest_empty_orbital": {"eV": 2.17, "percent_on_the_guest": 3}}, "0": {"is_settled": false, "no_atom_moved_in_this_functional": true, "nearest_atoms_Å": {"B": [2.16, 2.16, 2.17, 2.17], "As": [2.48, 2.51, 2.51, 2.52, 2.52, 2.52]}, "largest_move_of_a_host_atom_Å": 0.13, "the_cell's_moment_μB": 0, "highest_filled_orbital": {"eV": 1.67, "percent_on_the_guest": 3}, "lowest_empty_orbital": {"eV": 2.3, "percent_on_the_guest": 2}}}}}, "structure": {"host": {"relaxed_in": "r²SCAN", "relaxed_by": "our DFT code", "cell": {"a": 4.784}, "sites": [["B", "4a", 0, 0, 0], ["As", "4c", 0.25, 0.25, 0.25]], "starting_structure": "a measured one from the Crystallography Open Database"}, "defect_in_r²SCAN": {"supercell_vectors_Å": [[-7.177, 0.0, 7.177], [0.0, 7.177, 7.177], [-7.177, 7.177, 0.0]], "the_16_nearest_atoms_from_the_guest_by_charge_Å": {"+2": [["B", 1.24, 1.24, 1.25], ["B", -1.24, -1.25, 1.25], ["B", -1.26, 1.26, -1.25], ["B", 1.26, -1.26, -1.25], ["As", -2.51, 0.01, 0.0], ["As", 0.0, 0.0, -2.51], ["As", 2.51, -0.02, 0.0], ["As", -0.02, 2.51, 0.0], ["As", 0.02, -2.51, 0.0], ["As", 0.0, 0.0, 2.51], ["B", -3.61, -1.21, -1.21], ["B", 1.22, 1.21, -3.61], ["B", -1.22, -1.22, -3.61], ["B", 1.21, 3.61, -1.21], ["B", 3.61, 1.21, -1.21], ["B", -1.21, -3.61, -1.21]], "+1": [["B", -1.25, -1.25, 1.26], ["B", 1.25, 1.25, 1.26], ["B", -1.26, 1.26, -1.24], ["B", 1.26, -1.26, -1.24], ["As", 0.0, 0.0, 2.5], ["As", 0.0, 0.0, -2.51], ["As", -2.51, 0.01, -0.01], ["As", 2.51, -0.01, -0.01], ["As", -0.01, 2.51, -0.01], ["As", 0.01, -2.51, -0.01], ["B", 1.21, 1.21, -3.6], ["B", -1.21, -1.21, -3.6], ["B", -3.61, -1.22, -1.2], ["B", 3.61, 1.22, -1.2], ["B", 1.22, 3.61, -1.2], ["B", -1.22, -3.62, -1.2]]}}}, "notes": {"on all the methods": ["Charges from +2 to 0 were calculated, in a supercell of 54 atoms whose images lie 10.1 Å apart. There, at one mean-value k-point, away from Γ, VASP relaxed 36 defect structures with PBEsol, and then, with r²SCAN, the best at each charge that the defect held. A relaxation stops, often at its first step in the second functional, once it is predicted to gain under 4 meV more in the first or 8 meV in the second (16 after its first step), and that gain is counted. One that runs out of steps may have up to 50 meV left. The size correction (after Kumagai and Oba) uses a static permittivity of 9.4. Of the structures in PBEsol, 28 began from random places, at charges of +2, +1 and 0, and two of these came to no usable end. Where PBEsol left other forms near the best there, the lowest few were relaxed in r²SCAN too. That stage found no clearly lower state that is counted.", "Only its likeliest places and some random ones were calculated, so a lower one may have been missed.", "A guest that takes a host atom's site, and leaves that atom between the others, can count as this defect too, but the search often misses such forms. The values aren't compared with those of the two as separate defects, which may cost less.", "Every value leaves out spin–orbit coupling, which in r²SCAN narrows the host's gap by 0.07 eV (5%).", "The host was relaxed with its symmetry kept. On a coarser k-mesh that both codes took, VASP's gap with the supercell's PAW files differs from our DFT code's in HSE06 by +0.004 eV (+0.2%), and in DD-RSH-CAM by +0.047 eV (+2.6%). The conduction-band bottom is set by our DFT code's gap, so depths below it from VASP's cells would change by as much against VASP's own.", "DD-RSH-CAM's share of exact exchange comes from the electronic permittivity in r²SCAN, and wasn't made self-consistent. Fitted to the screening in the random-phase approximation on r²SCAN's bands, its inverse range is 1.37 Å⁻¹.", "The search can still miss a lower structure. In 91 settled defects of a random sample, twelve further random starting structures at each charge that they held lowered the least energy at some Fermi level by over 0.1 eV in 11, in r²SCAN's first supercell. The median of those falls was 0.4 eV (17% of the gap), and the largest 1.9 eV. Counting unstable charges too, 27 of 424 states fell by over 0.1 eV. This record's values include no such further random structures.", "To scale any error here, 0.1 eV is 5.5% of this crystal's gap in HSE06. The tests and other runs of ours that the methods' notes cite mostly used earlier builds of the programs."], "on r²SCAN": ["Aligned by the mean electrostatic potential, HSE06's valence-band top lies 0.30 eV below r²SCAN's, and its conduction-band bottom 0.15 eV above r²SCAN's, whose gap is 1.37 eV with the supercell's settings. Unless it is said below, a deep level stays put while those edges move, so its depth changes by that edge's shift.", "With r²SCAN, VASP also relaxed the states that are stable or nearly so in a larger supercell, of 128 atoms whose images lie 13.5 Å apart, and corrected them likewise. That changed their energies by −0.09 eV at +2, −0.03 eV at +1 and −0.08 eV at 0. In that cell they and the perfect crystal were last relaxed with four k-points in place of one, which by itself changed their energies by up to 0.01 eV, except that a state with a trapped or a widely spread carrier kept one, and takes that change from a state without it. The results include those changes, while the structures and the relaxation that follows a capture are the first cell's. Any other charge takes the change of the nearest one that was repeated. Counting from the valence-band top, the first cell alone gave (+2/+1) at 1.54 eV; (+1/0) not settled.", "The level (+1/0) isn't given: a further electron may well be held like the one before it, but this method can't show how deeply. It isn't known whether the defect can turn negative. At a charge of +1 the electron has a wide orbital made of the band's own states, so that electron's energy is counted from the conduction-band bottom, and moves with it from r²SCAN to HSE06.", "At a charge of +2, it has 4 B at 2.17 Å and 6 As at 2.51 Å. At a charge of +1, with one unpaired electron, it has 4 B at 2.17 Å and 6 As at 2.51 Å.", "These energies put the crystal 23 meV per atom above its competing phases of other formulas, which is within the functional's error, so it is taken as level with them, which narrows the chemical potentials' range or fixes them. From its element at 0 K, whatever else that would form, it costs 1.51 eV less.", "The following capture's numbers are only for information, and aren't settled, since a carrier has a wide orbital, which so small a cell confines. At a charge of +1 the defect can capture a hole from the valence-band top, which frees 1.59 eV. The atoms then move, by 0.3 amu^½ Å in mass-weighted distance, and give 0.03 eV to phonons, so the emission peaks at 1.56 eV. They relax too little within the cell for the phonons' energy to be told from noise, but by a classical estimate the band is 0.09 eV wide at half its height at 300 K. As it came, that energy is 76 meV, for a Huang–Rhys factor of 0.4, which is only for information. The two states' parabolas cross 19.7 eV up, which is the classical barrier to capture without light. Any error in HSE06's gap passes into these energies.", "These further numbers aren't settled. By r²SCAN's own states, at +2, +1 and 0, (+1/0) lies 0.10 eV inside the conduction band. A carrier in a wide orbital is counted from its band edge there, and moves with it from r²SCAN to HSE06. The energy of so spread an electron depends on the cell. At its one k-point, the perfect crystal's lowest empty level lies 0.57 eV above the conduction-band bottom.", "These numbers aren't settled, and are only for information. With the Fermi level at the valence-band top, the formation energy came out at 7.59 eV or less at a charge of 0. A bound isn't a run's energy, but that of the next charge with a weakly bound carrier added.", "The chemical potentials rest on energies at 0 K in r²SCAN, by our DFT code, of the elements, the host and any competing phases, each relaxed within its symmetry and searched for lower magnetic states in small cells. Those phases were picked from lists of known and predicted crystals by earlier calculations and learned potentials' estimates, so one may have been missed. Unmeasured cells that seem to be only the host with a little of the guest weren't counted.", "Only the nearest neighbours are listed, so longer bonds may be left out."], "on HSE06": ["Our DFT code then relaxed the perfect cell and three of the defect's structures in HSE06, on the same lattice. The perfect cell's atoms hardly moved. The valence-band top is the perfect cell's highest level, moved by HSE06's step from its k-point to the true top, and the gap of 1.8 eV is HSE06's by our DFT code.", "A carrier is widely spread in the hybrid. Such an electron's level is less sure.", "At each structure's end our DFT code searched for a lower electronic state, with the net spin free. The atoms were held in that search, so it can miss a state that is lower only once they have moved. For the states that count it found none more than 0.03 eV lower.", "With r²SCAN, VASP also relaxed the states that are stable or nearly so in a larger supercell, of 128 atoms whose images lie 13.5 Å apart, and corrected them likewise. That changed their energies by −0.09 eV at +2, −0.03 eV at +1 and −0.08 eV at 0. In that cell they and the perfect crystal were last relaxed with four k-points in place of one, which by itself changed their energies by up to 0.01 eV, except that a state with a trapped or a widely spread carrier kept one, and takes that change from a state without it. HSE06 wasn't run in that cell, and its energies at those charges are given the same changes. Any other charge takes the change of the nearest one that was repeated.", "As the Fermi level rises through the gap, the defect's charge goes from +2 to +1, then 0. (+2/+1) lies 1.49 eV above the valence-band top and 0.33 eV below the conduction-band bottom. (+1/0) lies 1.81 eV above the valence-band top and 0.01 eV below the conduction-band bottom. No negative state was found to be stable in the gap.", "Counting from the valence-band top, the study from r²SCAN's energies, in the same gap, has (+2/+1) at 1.59 eV; (+1/0) not settled.", "At a charge of +2, it has 4 B at 2.17 Å and 6 As at 2.51 Å. At a charge of +1, with one unpaired electron, it has 4 B at 2.17 Å and 6 As at 2.51 Å. At a charge of 0, it has 4 B at 2.17 Å and 6 As at 2.48 to 2.52 Å.", "The defect's own relaxation in HSE06 gained 0.00 eV at +2, 0.00 eV at +1 and 0.00 eV at 0. At a charge of +1 and 0 a carrier has a wide orbital, which in so small a cell gains up to 0.18 eV too much by exchange with itself, so it may be bound that much less.", "The following capture's numbers are only for information, and aren't settled, since a carrier has a wide orbital, which so small a cell confines. At a charge of +1 the defect can capture a hole from the valence-band top, which frees 1.49 eV. The atoms then move, by 0.3 amu^½ Å in mass-weighted distance, and give 0.03 eV to phonons, so the emission peaks at 1.47 eV. They relax too little within the cell for the phonons' energy to be told from noise, but by a classical estimate the band is 0.09 eV wide at half its height at 300 K. As it came, that energy is 77 meV, for a Huang–Rhys factor of 0.3, which is only for information. The two states' parabolas cross 20.1 eV up, which is the classical barrier to capture without light. Any error in HSE06's gap passes into these energies.", "No run was made at a negative charge, since the search stops where PBEsol shows no level of the defect's own for more electrons, so such a state isn't ruled out.", "Only the nearest neighbours are listed, so longer bonds may be left out."], "on DD-RSH-CAM": ["Our DFT code then relaxed the perfect cell and three of the defect's structures in DD-RSH-CAM, on the same lattice. The perfect cell's atoms hardly moved. The valence-band top is the perfect cell's highest level, moved by DD-RSH-CAM's step from its k-point to the true top, and the gap of 1.8 eV is DD-RSH-CAM's by our DFT code. DD-RSH-CAM's share of exact exchange falls from 100% at short range to 11% at long range, which is the inverse of the crystal's electronic permittivity, and is half way between at 0.3 Å.", "At each structure's end our DFT code searched for a lower electronic state, with the net spin free. The atoms were held in that search, so it can miss a state that is lower only once they have moved. For the states that count it found none more than 0.03 eV lower.", "With r²SCAN, VASP also relaxed the states that are stable or nearly so in a larger supercell, of 128 atoms whose images lie 13.5 Å apart, and corrected them likewise. That changed their energies by −0.09 eV at +2, −0.03 eV at +1 and −0.08 eV at 0. In that cell they and the perfect crystal were last relaxed with four k-points in place of one, which by itself changed their energies by up to 0.01 eV, except that a state with a trapped or a widely spread carrier kept one, and takes that change from a state without it. DD-RSH-CAM wasn't run in that cell, and its energies at those charges are given the same changes. Any other charge takes the change of the nearest one that was repeated.", "Its levels in DD-RSH-CAM aren't settled, since at a charge of +1 and 0 a carrier has a wide orbital, which in so small a cell gains up to 0.2 eV too much by exchange with itself.", "Counting from the valence-band top, the study from r²SCAN's energies, in HSE06's gap of 1.8 eV, has (+2/+1) at 1.59 eV; (+1/0) not settled. That puts (+2/+1) 0.24 eV below HSE06's conduction-band bottom.", "These further numbers aren't settled. By DD-RSH-CAM's own states, at +2, +1 and 0, (+2/+1) lies 0.41 eV below the conduction-band bottom, and (+1/0) lies 0.09 eV below the conduction-band bottom. The energy of so spread an electron depends on the cell. At its one k-point, the perfect crystal's lowest empty level lies 0.58 eV above the conduction-band bottom, and the electron gains up to 0.22 eV by exchange with itself."]}, "run_times": ["HSE06 single point, with a search for lower states, in our DFT code, 2 runs (54 to 55 atoms): 74 to 76 s each on 8 vCPUs (AMD EPYC, Intel Xeon).", "HSE06 relaxation, with a search for lower states, in our DFT code, 4 runs (54 to 55 atoms): 43 to 280 s each on 8 vCPUs (AMD EPYC, Intel Xeon).", "HSE06 band edges of the host in our DFT code (2 atoms): 4 s on 16 vCPUs (AMD EPYC).", "DD-RSH-CAM single point, with a search for lower states, in our DFT code (54 atoms): 85 s on 8 vCPUs (AMD EPYC).", "DD-RSH-CAM relaxation, with a search for lower states, in our DFT code, 4 runs (54 to 55 atoms): 68 to 273 s each on 8 vCPUs (AMD EPYC, Intel Xeon).", "DD-RSH-CAM band edges of the host in our DFT code (2 atoms): 4 s on 16 vCPUs (AMD EPYC).", "HSE06 single point of a reference in our DFT code (2 atoms): 17 s on 8 vCPUs (AMD EPYC).", "r²SCAN single point, with a search for lower states, in our DFT code, 3 runs (54 to 55 atoms): 49 to 107 s each on 8 vCPUs (Intel Xeon).", "r²SCAN single point of a reference in our DFT code (2 atoms): 4 s on 8 vCPUs (AMD EPYC)."]}